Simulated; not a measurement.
{"formula": "Pd4Pt4Sb", "space_group": "I4/mmm", "property": "relaxed structure and formation energy", "method": {"name": "r²SCAN", "program": "dft", "known_error": "On alloys and other crystals with few anions or none in our tests, it missed measured formation enthalpies by 0.05 eV per atom and volumes by 1.5% on average. Its competing phases and elements may have used any of our builds. Put on one zero, their energies agreed within 0.13 meV per atom in nine of ten, but about one magnetic run in fifty ended in another state."}, "notes": ["A learned potential took the relaxation's first steps, and DFT finished it. No distortion of lower symmetry was looked for, except any that an order of spins or orbitals brings, so the crystal may be unstable against one.", "The values with spin–orbit coupling rest on a further run, with no atom moved. All the others leave it out.", "The hull is built from a list of measured and predicted phases of these elements, in the same method. Most of those were relaxed by a learned potential and then loosely by DFT, which in a few left the potential's cell as it was.", "In our tests the cohesive energies of 22 transition metals missed by 0.4 eV per atom on average, and a compound carries its elements' errors in proportion.", "The states at the Fermi level are averaged over about 0.1 eV.", "The formation energy is relative to fcc Pd (ferromagnetic in r²SCAN, unlike the real metal; the moments lower that metal by about 10 meV per Pd atom), fcc Pt and rhombohedral Sb.", "Our list of phases has no other structure of this formula, so none was compared."], "values": {"formation_energy_eV_per_atom": -0.197, "energy_above_hull_meV_per_atom": 6, "cohesive_energy_eV_per_atom": 4.83, "band_gap_eV": 0.0, "states_at_fermi_level_per_eV_per_atom": 0.9, "unenhanced_sommerfeld_coefficient_mJ_per_K2_per_mol_of_atoms": 2.12, "density_g_per_cm3": 15.78, "volume_Å3_per_atom": 15.53, "magnetic_order": "none", "formation_energy_with_spin_orbit_eV_per_atom": -0.19, "band_gap_with_spin_orbit_eV": 0.0, "states_at_fermi_level_with_spin_orbit_per_eV_per_atom": 0.84, "dimensions_of_bonding": 3, "is_polar": false, "nearest_neighbours_Å": {"Pt–Pt": 2.77, "Pd–Pd": 2.78, "Pt–Sb": 2.79}, "neighbours": {"Pd": "4 Pd (2 at 2.78 and 2 at 2.82 Å), 6 Pt (2 at 2.79 and 4 at 2.81 Å) and 2 Sb at 2.80 Å [cuboctahedron]", "Pt": "5 Pt (1 at 2.77 and 4 at 2.80 Å), 6 Pd (2 at 2.79 and 4 at 2.81 Å) and 1 Sb at 2.79 Å [cuboctahedron]", "Sb": "4 Pt at 2.79 Å and 8 Pd at 2.80 Å [cuboctahedron]"}, "lowest_mixture_of_other_formulas": [{"formula": "PdPt3", "space_group": "Cmmm", "share_of_atoms": 0.508, "formation_energy_eV_per_atom": -0.03, "structure_is_from": "Alexandria"}, {"formula": "Pd20Sb7", "space_group": "R-3", "share_of_atoms": 0.429, "formation_energy_eV_per_atom": -0.439, "structure_is_from": "the Materials Project"}, {"formula": "Pt", "share_of_atoms": 0.064}], "energy_above_that_mixture_meV_per_atom": 6}, "structure": {"cell": {"a": 8.358, "c": 4.001}, "sites": [["Pd", "8h", 0.3339, 0.3339, 0], ["Pt", "8i", 0.334, 0, 0], ["Sb", "2a", 0, 0, 0]], "relaxed_in": "r²SCAN", "before_relaxation": {"source": "a calculated one from the Alexandria database", "space_group": "I4/mmm", "cell": {"a": 8.455, "c": 4.016}, "sites": [["Pd", "8h", 0.3339, 0.3339, 0], ["Pt", "8i", 0.3348, 0, 0], ["Sb", "2a", 0, 0, 0]]}}, "notes_on_the_results": {"notes": ["The relaxed crystal is itself among the listed phases, one from Alexandria.", "No lower state came from starting with parallel or opposed spins."]}, "run_times": {"relaxation_and_ground_state": ["The learned potential PET-MAD, first guess at the structure, which DFT may not use (9 atoms): 20 s on 4 vCPUs (AMD EPYC).", "r²SCAN single point, 10 runs (9 atoms): from 10 s (320 k-points, light settings) to 33 s (320 k-points, spin-polarised, light settings) on 4 vCPUs (AMD EPYC), summing to 2.8 min.", "r²SCAN single point, 8 runs (spin-polarised, light settings): from 10 s (18 atoms, 160 k-points) to 44 s (18 atoms, 180 k-points) on 16 vCPUs (AMD EPYC), summing to 2.2 min.", "r²SCAN relaxation (9 atoms, 320 k-points, 5 steps): 19 s on 4 vCPUs (AMD EPYC).", "r²SCAN relaxation (9 atoms, 648 k-points, 4 steps): 13 s on 16 vCPUs (AMD EPYC).", "r²SCAN single point with band energies (9 atoms, 320 k-points, bands at 150 k-points): 27 s on 4 vCPUs (AMD EPYC).", "r²SCAN single point with density of states (9 atoms, 192 k-points, 1,536-point k-mesh for the density of states): 25 s on 4 vCPUs (AMD EPYC).", "r²SCAN+SOC single point with density of states (9 atoms, 192 k-points, 1,536-point k-mesh for the density of states): 25 s on 16 vCPUs (AMD EPYC).", "Together these used 63 vCPU-minutes."]}}